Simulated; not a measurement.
{"film": "amorphous In–Zn oxide (In:Zn = 1:1)", "atoms_in_a_cell": {"In": 36, "Zn": 36, "O": 90}, "method": "Plane-wave PAW calculations in our DFT code, on periodic amorphous cells of about 72 metal atoms, which a learned potential quenched and r²SCAN relaxed. The other methods are single points there, and the nuclei are at rest. DD-PBE0 has 1/ε∞ of exact exchange, and HISS is a double range-separated hybrid. DD-RSH-CAM has Thomas and Fermi's range here, counting the d shells, which isn't fitted to ε(q) as the published method's is. In the gaps that share is 0.248 and that range 1.28 Å⁻¹, while for ε∞ DD-PBE0's share is 1.11 over r²SCAN's ε∞ of the cell. The structures are from the one k-point (¼, ¼, ¼), and the levels and masses from a 2×2×2 mesh that includes Γ. Permittivities are by perturbation theory, with the field on a shifted 2×2×2 mesh. The middle of the smooth cutoff is at 540 eV, or 510 in the hybrids and 570 in TASK, and the ageing's trials were at 330.", "film's_making": "The film is modelled by 7 cubic, periodic and stoichiometric cells of 162 atoms, with no surface and no hydrogen of their own. A learned potential cooled each from a melt, at 10 K/ps from 1,900 to 700 K, at no pressure. 5 more of this film's cells were dropped for beginning to crystallise. r²SCAN relaxed the cells to zero pressure, though a cube keeps a shear stress of about 1 GPa, and aged them: it put a vacancy (neutral, and +2) or a proton at each O, or a hydride beside each metal atom, relaxed, undid that and relaxed again, and kept any form that was over 0.04 eV lower with no O–O or metal–metal bond. A wider search can still find lower ones. A sputtered or ALD film isn't made so, and its structure may differ.", "definitions": "The gap is from the highest filled level to the lowest empty one. The former is a localised tail state, so it isn't a Tauc gap. An edge's zero is the electrostatic potential within 0.5 Å of the O nuclei, less the free atom's, as a mean. It depends on the PAW datasets, so only changes between films in one method mean anything. Those aren't band offsets, since the zero moves with O's neighbours, as a core level does. The mass is the mean of three at the conduction band's minimum, with no carriers. The ions' part is harmonic and at fixed strain, and one soft mode can raise it greatly, so a film's is its cells' median. A metal atom is bonded to each O within 2.65 Å for In, 2.4 for Ga and 2.5 for Zn. The number of atoms that a state is spread over is the inverse of the sum of their shares' squares. Bragg strength is the mean of the three largest |⟨exp(ik·r)⟩|², and crystal-like atoms are counted by Steinhardt's q₆, each for the more ordered of the cations and the anions. A cell that passed 0.35 or 25% was dropped.", "known_errors": "In one cell of InGaZnO₄, Γ alone gave gaps within 0.05 eV (1.1%) of this mesh's in r²SCAN, TASK, HSE06, PBE0, DD-RSH-CAM and G₀W₀, and finer meshes raised r²SCAN's ε∞ by 0.4%. G₀W₀'s gap there, at Γ, was 21% wider from HSE06 than from r²SCAN. Before any ageing, eight cells of InGaZnO₄ that were three times as large had mean gaps at Γ 11 ± 4% narrower in r²SCAN and 7 ± 2% in HSE06 than eight of this size (with standard errors). So the gap isn't converged in size, probably since a larger cell holds a deeper tail state. In r²SCAN those cells were 1.3 ± 0.8% denser, and their mean bonds 0.1 to 0.2% longer. For ten cells drawn at random across the films, r²SCAN in VASP (at 600 eV, with its own PAW datasets) gave gaps at Γ 1.2 to 2.7% narrower than our DFT code's, and pressures of 0.8 to 1.1 GPa, which our DFT code's stiffnesses turn into 0.8 to 1.2% more volume. With harder datasets, at 750 eV and Γ alone, one of them had −0.6 GPa.", "lab_check": "Against measured films, r²SCAN's densities of InGaZnO₄, In₂O₃ and Ga₂O₃ were 2.3% off and the peaks of six bond lengths 0.9% (root mean squares), within our bars of 5 and 2%. Ten measured gaps, of eight compositions from In:Ga:Zn 1:0:1 to Ga₂O₃, were compared with the nearest of ours. On average HSE06's were 21% too narrow, which misses our bar of 15%, r²SCAN's 56%, TASK's 25% and those of G₀W₀ on r²SCAN 6%, while HISS's were 8% too wide, DD-PBE0's 9% and DD-RSH-CAM's 34%. A measured gap is an extrapolated onset, which leaves out the tail states that set these. HSE06's changes with composition were off by 18% of the measured changes (0.14 eV), within our bar of 50%. With no bar set, for InGaZnO₄ and Ga₂O₃ the root of DD-PBE0's ε∞ was 3 to 5% under the refractive index at 620 to 980 nm, and that ε∞ with the ions' part was 1 and 10% over the static permittivity. The masses and edges weren't checked.", "cell": 4, "structure_in_r²SCAN": {"cube's_side_Å": 12.7562, "positions_Å": ["In 0.960 9.261 12.297", "In 3.502 6.929 3.197", "In 11.754 4.513 4.470", "In 10.845 4.175 1.079", "In 9.677 1.680 3.397", "In 2.030 12.236 1.110", "In 8.535 12.502 6.402", "In 7.711 9.251 12.567", "In 8.260 11.059 2.597", "In 4.534 10.669 11.371", "In 8.388 5.997 0.280", "In 4.362 11.602 7.972", "In 12.100 8.223 8.938", "In 7.699 2.937 5.594", "In 8.973 0.935 0.299", "In 0.900 9.770 3.156", "In 5.756 7.459 9.841", "In 11.107 10.368 1.086", "In 9.816 8.604 3.293", "In 0.459 2.035 9.100", "In 0.041 6.793 2.284", "In 6.007 4.494 8.655", "In 2.744 7.514 10.445", "In 11.898 12.005 7.945", "In 2.230 3.350 5.729", "In 0.743 0.720 4.072", "In 11.266 4.231 10.497", "In 5.460 12.725 0.913", "In 6.598 9.954 5.247", "In 6.748 7.418 3.031", "In 9.077 7.150 9.613", "In 11.166 7.215 12.170", "In 1.511 3.404 2.504", "In 7.381 12.225 10.400", "In 4.753 7.658 0.266", "In 10.001 1.329 9.502", "Zn 5.139 6.639 5.814", "Zn 3.577 2.183 8.959", "Zn 5.012 10.226 2.216", "Zn 11.261 2.276 6.250", "Zn 6.649 0.602 4.039", "Zn 6.850 9.992 8.284", "Zn 1.703 6.375 5.460", "Zn 9.770 9.602 7.007", "Zn 6.731 3.042 1.902", "Zn 6.815 1.664 8.371", "Zn 4.785 1.506 6.315", "Zn 1.043 10.449 6.285", "Zn 3.745 11.829 4.353", "Zn 2.046 4.751 8.746", "Zn 1.935 0.341 6.989", "Zn 10.226 10.321 10.497", "Zn 2.086 12.695 10.460", "Zn 5.916 2.055 11.624", "Zn 3.916 4.693 10.913", "Zn 11.243 11.463 4.700", "Zn 11.975 7.959 5.629", "Zn 4.105 4.385 0.964", "Zn 3.765 8.710 7.028", "Zn 2.808 2.305 12.273", "Zn 3.882 1.702 2.704", "Zn 9.283 4.476 7.529", "Zn 8.842 6.762 5.487", "Zn 12.015 0.010 11.441", "Zn 8.163 3.901 10.556", "Zn 4.581 4.238 4.125", "Zn 12.398 5.215 7.449", "Zn 1.713 10.223 9.023", "Zn 7.268 7.179 7.340", "Zn 8.572 4.855 3.373", "Zn 11.781 0.768 1.555", "Zn 1.196 5.303 12.366", "O 9.364 4.405 11.974", "O 5.316 6.034 3.944", "O 6.834 1.645 0.567", "O 4.844 3.360 2.433", "O 8.023 10.446 6.866", "O 7.673 11.815 4.552", "O 9.042 6.398 7.614", "O 1.978 11.706 3.327", "O 11.149 6.545 10.121", "O 2.296 1.886 10.445", "O 2.122 3.834 0.580", "O 3.607 6.170 1.206", "O 8.484 10.683 11.232", "O 11.456 0.436 3.589", "O 0.473 7.183 0.151", "O 8.284 4.880 5.299", "O 12.152 4.662 12.261", "O 2.431 2.052 3.949", "O 0.588 10.508 1.228", "O 6.818 7.766 5.559", "O 8.671 0.265 2.195", "O 11.761 8.581 2.409", "O 3.918 11.125 0.702", "O 5.798 8.982 11.591", "O 4.538 3.364 12.098", "O 0.106 2.755 5.033", "O 1.040 12.692 8.742", "O 8.616 1.050 11.083", "O 12.736 10.081 7.999", "O 6.933 7.413 0.842", "O 9.010 7.594 11.686", "O 10.072 8.334 5.496", "O 4.586 6.482 11.226", "O 8.764 6.811 3.442", "O 3.961 8.223 8.960", "O 0.103 4.122 9.043", "O 10.353 10.693 3.196", "O 12.610 4.671 2.398", "O 8.290 0.370 8.490", "O 1.728 7.911 2.917", "O 7.670 9.266 3.521", "O 10.905 12.342 0.287", "O 1.050 12.113 11.944", "O 7.628 4.707 1.721", "O 9.493 1.621 5.575", "O 4.392 3.300 5.785", "O 4.867 10.351 4.118", "O 11.755 1.895 10.684", "O 4.917 0.983 8.303", "O 10.461 11.476 6.481", "O 10.415 6.258 1.138", "O 6.636 10.909 1.192", "O 2.057 2.227 7.553", "O 3.041 8.874 12.052", "O 9.202 9.512 1.242", "O 10.214 3.778 3.299", "O 7.538 2.344 3.592", "O 10.160 9.027 8.928", "O 10.997 4.273 6.475", "O 6.699 1.109 6.074", "O 3.200 11.245 9.859", "O 1.012 8.716 10.164", "O 11.531 9.373 11.922", "O 2.639 10.316 7.283", "O 3.946 4.098 9.037", "O 7.459 3.437 7.583", "O 3.460 1.058 0.868", "O 0.470 12.396 5.902", "O 5.050 0.232 3.067", "O 12.666 9.735 4.961", "O 4.882 8.302 2.291", "O 5.892 11.116 9.460", "O 11.476 1.360 7.906", "O 2.081 5.546 10.592", "O 10.407 2.159 1.227", "O 9.704 3.518 9.273", "O 2.521 4.875 3.962", "O 10.965 12.035 9.878", "O 5.599 12.719 11.547", "O 5.589 6.248 7.667", "O 5.317 9.970 6.979", "O 1.603 5.018 6.854", "O 12.577 7.131 7.286", "O 0.816 1.281 1.918", "O 3.328 7.442 5.552", "O 12.636 6.424 4.536", "O 7.280 5.705 9.992", "O 3.639 12.696 6.108", "O 7.384 8.306 8.958", "O 6.591 2.856 10.015"], "greatest_shear_stress_from_being_held_cubic_GPa": 1.6}, "network_in_r²SCAN": {"percent_of_atoms_by_their_number_of_bonds": {"In": {"5": 36, "6": 64}, "Zn": {"4": 89, "5": 11}, "O": {"3": 14, "4": 81, "5": 4}}, "bonds'_quartiles_Å": {"In–O": [2.121, 2.177, 2.252], "Zn–O": [1.944, 1.977, 2.038]}, "percent_of_linked_polyhedra_that_share": {"a corner": 76, "an edge": 24, "a face": 0}, "radius_of_a_cell's_widest_void_to_the_nuclei_Å": 2.4, "Bragg_strength": 0.17, "percent_of_crystal-like_atoms": 2, "mean_Bader_charges_e": {"In": 1.92, "Zn": 1.29, "O": -1.28}}, "edge_states_in_HSE06": {"highest_filled": {"atoms_that_it_is_spread_over": 5, "percent_on": {"In": 3, "Zn": 11, "O": 87}}, "lowest_empty": {"atoms_that_it_is_spread_over": 147, "percent_on": {"In": 30, "Zn": 21, "O": 49}}}, "warnings_on_these_values": ["permittivities: soft_polar_mode"], "values": {"gap, in eV": {"r²SCAN": 0.91, "TASK": 1.75, "HSE06": 1.94, "HISS": 2.85, "DD-PBE0": 2.61, "DD-RSH-CAM": 3.37, "G₀W₀ on r²SCAN": 2.17}, "valence edge against a reference at the O atoms, in eV": {"r²SCAN": -10.14, "TASK": -10.63, "HSE06": -10.93, "HISS": -11.96, "DD-PBE0": -11.32, "DD-RSH-CAM": -12.13}, "conduction edge against a reference at the O atoms, in eV": {"r²SCAN": -9.24, "TASK": -8.88, "HSE06": -8.99, "HISS": -9.12, "DD-PBE0": -8.72, "DD-RSH-CAM": -8.76}, "electron's effective mass, in m₀": {"r²SCAN": 0.19, "TASK": 0.248, "HSE06": 0.225}, "optical permittivity ε∞": {"r²SCAN": 4.54, "DD-PBE0": 4.03}, "ions' part of the static permittivity": {"r²SCAN": 11.1}, "density, in g/cm³": {"r²SCAN": 6.34}, "mean In–O bond, in Å": {"r²SCAN": 2.193}, "mean Zn–O bond, in Å": {"r²SCAN": 2.0}, "mean number of bonds of In": {"r²SCAN": 5.64}, "mean number of bonds of Zn": {"r²SCAN": 4.11}, "mean number of bonds of O": {"r²SCAN": 3.9}}, "ageing_in_r²SCAN": {"trials": 482, "of_which_lowered_the_cell": 5, "lower_forms_taken": 5, "each_cell's_fall_in_energy_eV": [0.58], "like_trials_afterwards_at_random_sites": 24, "falls_of_over_0.04_eV_in_those": []}, "note_on_the_runs": "A run of the ageing, or of its test, holds dozens to hundreds of relaxations, of which only the longest gives the steps and atoms below. A figure in a warning there is one run's.", "run_times": ["anneals by molecular dynamics, and relaxations with a learned potential, and not DFT, 7 runs (162 atoms): 130 to 1,187 s each on one shared H100.", "r²SCAN relaxation of the atoms and the volume, in our DFT code (162 atoms): 27 s on 16 vCPUs (AMD EPYC).", "r²SCAN relaxations that age the cell, in our DFT code, 2 runs (163 atoms): 475 to 1,218 s each on one H200.", "r²SCAN relaxation of the atoms and the volume, in our DFT code, 2 runs (162 atoms): 7 to 11 s each on one H200.", "permittivities by perturbation theory, in r²SCAN and then DD-PBE0, in our DFT code (162 atoms): 170 s on one H200.", "single points in r²SCAN, TASK, HSE06, HISS, DD-PBE0, DD-RSH-CAM, with the search for lower states, in our DFT code (162 atoms): 180 s on one H200.", "G₀W₀ on r²SCAN, in our DFT code (162 atoms): 42 s on one H200.", "effective masses by perturbation theory, in r²SCAN, TASK and HSE06, in our DFT code (162 atoms): 21 s on one H200.", "r²SCAN relaxations that test the cell's ageing, in our DFT code (161 atoms): 94 s on one H200."]}